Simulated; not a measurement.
{"formula": "KSr2Ta3O10", "space_group": "P4/mmm", "property": "effective masses", "method": {"name": "r²SCAN without spin–orbit coupling or phonons, as the bare bands' conductivity masses, averaged over each edge's carriers at 300 K", "program": "The DFT code and BoltzTraP2 26.3.1", "known_error": "We have no test on bands as narrow as its holes', whose masses depend strongly on the functional, and whose real carriers often hop as small polarons, while in our tests the electrons' masses of 12 semiconductors were 8% off HSE06's."}, "notes": ["A carrier's mass is the harmonic mean over directions.", "The distance to the next band is the least at one k-point, among the states within 0.1 eV of the edge.", "Values are capped at 50 mₑ. A heavier mass is only rough, and the interpolation's noise can make it far too light.", "The remaining notes are on the crystal's structure and ground state.", "The gap in r²SCAN is typically 20 to 30% too narrow, by our tests."], "structure": {"cell": {"a": 3.919, "c": 15.236}, "sites": [["K", "1a", 0, 0, 0], ["Sr", "2g", 0, 0, 0.353], ["Ta", "1d", 0.5, 0.5, 0.5], ["Ta", "2h", 0.5, 0.5, 0.2124], ["O", "2e", 0, 0.5, 0.5], ["O", "2h", 0.5, 0.5, 0.0961], ["O", "2h", 0.5, 0.5, 0.3714], ["O", "4i", 0, 0.5, 0.2398]], "relaxed_in": "r²SCAN", "starting_structure": "a calculated one, made by putting other elements into a structure from the Materials Project or the Crystallography Open Database and relaxing it with the learned potential PET-OMat"}, "values": {"electron_mass_mₑ": 0.44, "electron_masses_by_direction_mₑ": {"in the ab plane": 0.3, "along c": "over 50"}, "electron_density_of_states_mass_mₑ": 0.88, "effective_density_of_conduction_states_at_300_K_per_cm3": 2.1e+19, "conduction_bottom_at": "Z", "distance_to_the_next_conduction_band_eV": 0.69, "hole_mass_mₑ": 3.4, "hole_masses_by_direction_mₑ": {"in the ab plane": 2.4, "along c": 21}, "hole_density_of_states_mass_mₑ": 8.4, "effective_density_of_valence_states_at_300_K_per_cm3": 6.1e+20, "valence_top_at": "M", "distance_to_the_next_valence_band_eV": 0.0}, "ground_state": {"method": "r²SCAN", "program": "dft", "energy_above_hull_meV_per_atom": 32, "magnetic_order": "none"}, "notes_on_the_results": {"notes": ["Electrons, whose edge lies at Z: 0.30 mₑ in the ab plane and over 100000 along c, with a harmonic mean of 0.44. Their density-of-states mass, with all bands and valleys, is 0.88 mₑ. At the edge's own wavevector, the next band lies 0.71 eV higher. Among the states within 0.1 eV of the edge, that vertical distance falls to about 0.69 eV.", "Two bands meet at the valence top, to within 5 meV."]}, "run_times": {"this_property": ["r²SCAN single point with band energies (16 atoms, 36 k-points, bands at 40 k-points): 8 s on 4 vCPUs (AMD EPYC).", "r²SCAN single point with band energies, 5 runs (16 atoms, 36 k-points): from 8 s (bands at 200 k-points) to 30 s (bands at 320 k-points) on 16 vCPUs, summing to 1.7 min.", "BoltzTraP2, band interpolation and Boltzmann transport (16 atoms, 8 bands, 543 irreducible k-points): 20 s on 4 vCPUs (AMD EPYC).", "Together these used 29 vCPU-minutes."]}}